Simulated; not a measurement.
{"formula": "ThRu2Si2", "space_group": "I4/mmm", "property": "dilute substitutional solute", "of": {"solute": "Ag"}, "method": {"name": "r²SCAN supercell, relaxed in a fixed cell and corrected for its strain", "program": "dft", "known_error": "In pure non-magnetic metals, plain r²SCAN missed 22 measured heats of solution by 0.13 eV on average and up to 0.5, 32 changes of volume by 0.6 Å³ and up to 3.8, with transition metals' the worst, and 18 bindings with a vacancy by 0.07 eV and up to 0.2, and all three heats at saturation were 0.3 to 0.7 eV too high; no compound was checked."}, "notes": ["One atom of Ag took the place of one of Ru or Si or Th in a supercell of 50 atoms that repeats every 9.4 Å, and the atoms were relaxed in the fixed cell. Each of three unlike sites was calculated.", "The values leave out spin–orbit coupling."], "structure": {"cell": {"a": 4.209, "c": 9.744}, "sites": [["Th", "2a", 0, 0, 0], ["Ru", "4d", 0, 0.5, 0.25], ["Si", "4e", 0, 0, 0.3664]], "relaxed_in": "r²SCAN", "starting_structure": "a calculated one from the Materials Project"}, "values": {"replaces": "Ru", "heat_of_solution_from_its_element_eV": 0.75, "chemical_potential_of_the_replaced_atom_for_that_heat_from_its_element_eV": -1.35, "heat_of_solution_at_saturation_eV": 0.75, "change_of_volume_Å3_per_solute_atom": 2.5}, "ground_state": {"method": "r²SCAN", "program": "dft", "energy_above_hull_meV_per_atom": 0, "magnetic_order": "none"}, "notes_on_the_results": {"notes": ["Its heat of solution on Ru is 0.75 eV, counted from fcc Ag (space group Fm-3m). That is for the growth of the host that favours the solute most, with a chemical potential, counted from the element at 0 K, of −1.35 eV for Ru, in equilibrium with solid ThRuSi₂ from our own calculations. The heat would be 1.60 eV on Si and 1.66 eV on Th, in the growth that favours each. So those differences needn't be site preferences. The Ag prefers the site of Ru to that of Th by 1.68 eV where the host is grown poorest in Ru, the site of Si to that of Ru by 0.50 eV where it is poorest in Si, and the site of Th to that of Ru by 0.45 eV where it is poorest in Th. None of the compounds of Ag that were calculated would form first in that growth, so the heat at saturation is the same. The higher the heat at saturation, the less dissolves.", "With the Ag on Ru, relaxing moves the nearest atoms: 4 Si by 0.15 Å outwards. The Ag stays on the site, and as nearest neighbours has 4 Si at 2.54 Å and 4 Ru at 2.93 Å. By the cell's stress and the host's bulk modulus, each atom of Ag would swell the crystal by 2.5 Å³, or 14% of a mean atom's volume. The Ag has next to no moment.", "On Si the Ag would change the volume by +5.3 Å³, and has 1 Si at 2.40 Å and 4 Ru at 2.67 Å. On Th it would change the volume by −7.0 Å³, and has 8 Ru at 3.17 Å and 10 Si at 3.25 to 3.57 Å.", "No site between the atoms was calculated. Each cell was relaxed again after the Ag had been pushed 0.3 Å off its place, so that no symmetry could hold it. That gained no more than 0.02 eV. A lower form may still have been missed. Zero-point motion and the entropy of vibrations are left out."]}, "run_times": {"this_property": ["Choice of a supercell: 2 s on 16 vCPUs (Intel Xeon).", "r²SCAN single point, 3 runs (5 atoms, 1,800 k-points): 80 to 92 s each on 4 vCPUs (Intel Xeon), summing to 4.3 min.", "r²SCAN single point, 6 runs (50 atoms): from 38 s (18 k-points, spin-polarised) to 8.4 min (180 k-points) on 16 vCPUs, summing to 22 min.", "r²SCAN relaxation in a fixed cell, 9 runs (50 atoms, 18 k-points): from 16 s (4 steps) to 84 s (5 steps) on 16 vCPUs, summing to 7.3 min.", "Together these used 8.2 vCPU-hours.", "Its runs, timed or not, include those on the perfect crystal, but not any shared ones behind its elements' energies and its competing phases."]}}